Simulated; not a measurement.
{"formula": "As2Te3", "space_group": "C2/m", "property": "the elastic constants, and the bulk, shear and Young's moduli", "method": {"name": "small strains, starting from the crystal as relaxed in SCAN", "program": "VASP 6.6.1", "run_in": "SCAN", "as_run": ["VASP strained the relaxed crystal, in SCAN."], "by_quantity": ["bulk modulus: SCAN, Hill's mean"], "in_general": "The cell is strained slightly along each independent direction, its atoms are relaxed, and the elastic constants are read from the stresses, in the ground state's own method and magnetic order. The moduli are Hill's means for a dense polycrystal at 0 K. They say how a perfect crystal gives at first, and nothing of when it yields or breaks. Our DFT code, VASP or ABINIT gives the forces and stresses, and our own scripts fit the constants to them. Outside our DFT code they also relax the atoms, and they correct VASP's stress for its cutoff.", "caveats": ["The moduli of chains, molecules or separate atoms can depend strongly on how dispersion forces are treated. In our tests on seven such crystals, rVV10 multiplied r²SCAN's bulk modulus by 1.0 to 2.1, most in a noble gas and least in those with hydrogen bonds."]}, "notes": ["VASP strained the relaxed crystal, in SCAN.", "The moduli of chains, molecules or separate atoms can depend strongly on how dispersion forces are treated. In our tests on seven such crystals, rVV10 multiplied r²SCAN's bulk modulus by 1.0 to 2.1, most in a noble gas and least in those with hydrogen bonds."], "caution": "Some of these results are doubtful; see the notes after them.", "values": {"bulk_modulus_in_GPa": 21, "shear_modulus_in_GPa": 15, "Young's_modulus_in_GPa": 36}, "structure": {"cell": {"a": 14.783, "b": 4.028, "c": 9.98, "beta": 94.92}, "sites": [["As", "4i", 0.1214, 0, 0.4402], ["As", "4i", 0.2947, 0, 0.8583], ["Te", "4i", 0.13, 0, 0.9693], ["Te", "4i", 0.2796, 0, 0.3362], ["Te", "4i", 0.4605, 0, 0.7109]], "relaxed_in": "SCAN", "starting_structure": "a measured one from the Crystallography Open Database"}, "notes_on_the_results": {"notes": ["Elastic constants in GPa (atoms relaxed under strains of about 1%, x along a and y in the plane of a and b): C₁₁ = 26.7, C₁₂ = 6.4, C₁₃ = 5.8, C₂₂ = 87.7, C₂₃ = 21.3, C₃₃ = 36.8, C₄₄ = 31.3, C₅₅ = 12.4, C₆₆ = 7.7, C₁₅ = −4.6, C₂₅ = 6.6, C₃₅ = −2.8, C₄₆ = 4.9.", "A polycrystal, by Hill's mean: bulk modulus 20.6 GPa, shear modulus 15.1 GPa, Young's modulus 36.3 GPa, Poisson's ratio 0.21. The crystal is so anisotropic that the mean is only a rough guide, since Reuss's and Voigt's bounds put the bulk modulus between 17.0 and 24.3 GPa and the shear modulus between 12.0 and 18.1 GPa."]}, "run_times": {"this_calculation": ["The learned potential PET-OMat, finite-difference Hessian to precondition DFT's relaxation, 9 runs (10 atoms): 9 to 15 s each on 4 vCPUs (AMD EPYC), summing to 1.9 min.", "VASP, SCAN relaxation in a fixed cell for the elastic constants, 5 runs (10 atoms, 200 k-points): from 6.6 min (3 steps) to 28 min (5 steps) on 16 vCPUs (AMD EPYC), summing to 74 min.", "VASP, SCAN relaxation in a fixed cell for the elastic constants, 4 runs (10 atoms, 200 k-points): from 8.9 min (4 steps) to 12 min (5 steps) on 32 vCPUs (AMD EPYC), summing to 40 min.", "VASP, SCAN single point for the elastic constants (10 atoms, 200 k-points): 5.9 min on 16 vCPUs (AMD EPYC).", "Together these used 43 vCPU-hours."]}}